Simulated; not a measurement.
{"formula": "Te2O5", "space_group": "P2_1", "property": "Seebeck coefficient against doping and temperature", "of": {"carriers": "electrons"}, "method": {"name": "Boltzmann equation at a constant relaxation time, on HSE06's bands with spin–orbit coupling, as our own script fitted them to its levels and r²SCAN's", "program": "The DFT code and BoltzTraP2 26.3.1", "known_error": "In our only tests with gaps over 1 eV in r²SCAN, on three oxides and TiCoSb, whose gaps reach 2.2 eV, it fell short of all 14 measured coefficients, typically by a third."}, "notes": ["BoltzTraP2 interpolated the bands from 316 k-points that symmetry leaves distinct, and misses further points near the edges by about 1 meV.", "Each mass is that of one parabolic band with as many electrons and the same conductivity or Seebeck coefficient.", "While one sign of carrier conducts, the coefficient depends on how the relaxation time changes with energy, and not on its length. The second set of values has scattering in proportion to the density of states, which in doped crystals missed measurements by more, nearly always falling short, and sometimes had the wrong sign.", "The highest power factor is sought among the dopings of 10¹⁷ to 10²¹ per cm³ that give the coefficient the carriers' own sign, and leave the Fermi level within 0.5 eV of the gap.", "Doping only moves the Fermi level in the static crystal's bands, which is crude at 10²¹ per cm³. Phonon drag and polarons are left out, and whether the crystal can be so doped or so heated isn't calculated.", "The remaining notes are on the crystal's structure and ground state.", "The gap in r²SCAN is typically 20 to 30% too narrow, by our tests."], "caution": "Some of these results are doubtful; see the notes after them.", "structure": {"cell": {"a": 5.411, "b": 4.73, "c": 8.028, "beta": 103.82}, "sites": [["Te", "2a", 0.1379, 0, 0.3785], ["Te", "2a", 0.2562, 0.3864, 0.0106], ["O", "2a", 0.0335, 0.6474, 0.0966], ["O", "2a", 0.1222, 0.347, 0.4884], ["O", "2a", 0.1676, 0.5795, 0.7931], ["O", "2a", 0.333, 0.2075, 0.2237], ["O", "2a", 0.4694, 0.1466, 0.9084]], "relaxed_in": "r²SCAN", "starting_structure": "a measured one from the Crystallography Open Database"}, "values": {"net_doping_per_cm3": [1e+18, 1e+19, 1e+20, 1e+21], "seebeck_coefficient_microvolt_per_K": {"300 K": [-517, -321, -145, -36], "600 K": [-613, -416, -225, -68], "900 K": [-664, -466, -271, -96]}, "seebeck_coefficient_with_scattering_by_density_of_states_microvolt_per_K": {"300 K": [-457, -262, -94, -32], "600 K": [-557, -360, -176, -59], "900 K": [-619, -422, -232, -84]}, "seebeck_coefficient_by_axis_microvolt_per_K": {"best conducting": {"300 K": [-518, -322, -148, -37], "600 K": [-617, -420, -230, -70], "900 K": [-668, -470, -275, -97]}, "second": {"300 K": [-521, -325, -150, -37], "600 K": [-620, -422, -231, -71], "900 K": [-670, -472, -277, -101]}, "third": {"300 K": [-500, -303, -118, 9], "600 K": [-566, -368, -171, 1], "900 K": [-600, -401, -203, -19]}}, "conductivity_over_relaxation_time_1e18_per_ohm_m_s": {"300 K": [0.028, 0.28, 2.7, 22], "600 K": [0.026, 0.26, 2.5, 22], "900 K": [0.024, 0.24, 2.4, 21]}, "conductivity_over_relaxation_time_by_axis_1e18_per_ohm_m_s": {"best conducting": {"300 K": [0.057, 0.57, 5.5, 48], "600 K": [0.053, 0.53, 5.2, 47], "900 K": [0.051, 0.51, 5.0, 46]}, "second": {"300 K": [0.018, 0.18, 1.8, 16], "600 K": [0.018, 0.18, 1.7, 16], "900 K": [0.017, 0.17, 1.7, 16]}, "third": {"300 K": [0.0094, 0.093, 0.81, 1.8], "600 K": [0.0067, 0.066, 0.58, 1.8], "900 K": [0.0048, 0.047, 0.43, 1.7]}}, "fermi_level_above_the_conduction_band_bottom_eV": {"300 K": [-0.09, -0.03, 0.05, 0.26], "600 K": [-0.24, -0.12, 0.01, 0.25], "900 K": [-0.41, -0.23, -0.04, 0.25]}, "conductivity_mass_in_electron_masses": {"300 K": [0.99, 1.0, 1.0, 1.3], "600 K": [1.1, 1.1, 1.1, 1.3], "900 K": [1.2, 1.2, 1.2, 1.3]}, "seebeck_mass_in_electron_masses": {"300 K": [1.2, 1.2, 1.3, 1.2], "600 K": [1.3, 1.3, 1.3, 1.2], "900 K": [1.2, 1.3, 1.2, 1.1]}, "highest_power_factor_over_relaxation_time_1e10_W_per_m_K2_s": {"300 K": 5.8, "600 K": 15, "900 K": 24}, "doping_at_that_power_factor_per_cm3": {"300 K": 2e+20, "600 K": 3e+20, "900 K": 4e+20}, "seebeck_coefficient_at_that_power_factor_microvolt_per_K": {"300 K": -120, "600 K": -149, "900 K": -159}, "gap_of_these_bands_eV": 3.16}, "ground_state": {"method": "r²SCAN", "program": "dft", "energy_above_hull_meV_per_atom": 0, "magnetic_order": "none"}, "notes_on_the_results": {"notes": ["The bands are r²SCAN's, corrected by a fit to HSE06's own levels at 50 k-points. Near the edges the fit misses a point that is left out of it by about 16 meV, on average.", "The bands have a gap of 3.16 eV, against a gap of 2.41 eV in r²SCAN with spin–orbit coupling.", "Within 0.3 eV of their bottom, the conduction bands have minima at the zone-boundary point k = (0, 0, 0.5) (one valley). Here k is in the reciprocal axes of the conventional cell. Valleys with a barrier of under 15 meV between them count as one.", "The values without an axis are for grains of all orientations side by side. In so low a symmetry the axes are the conductivity's principal ones, which are found anew at each doping and temperature. It can conduct under 5% as well along the third as it does at best, so the coefficient there is of little use."]}, "run_times": {"this_property": ["r²SCAN+SOC single point with band energies, 7 runs (14 atoms, 48 k-points): from 17 s (bands at 11 k-points) to 2.6 min (bands at 103 k-points) on 16 vCPUs (AMD EPYC), summing to 7.8 min.", "Gaussian-process model of a hybrid's correction to the bands, 4 runs: 2 to 3 s each on 4 vCPUs (Intel Xeon), summing to 10 s.", "HSE06+SOC single point with band energies, 3 runs (14 atoms, 18 k-points, light settings): from 6.2 min (bands at 18 k-points) to 11 min (bands at 12 k-points) on 16 vCPUs, summing to 23 min.", "BoltzTraP2, band interpolation and Boltzmann transport (14 atoms, 16 bands, 316 irreducible k-points): 7 s on 4 vCPUs (Intel Xeon).", "BoltzTraP2, band interpolation and search for valleys (14 atoms, 16 bands, 316 irreducible k-points): 3 s on 4 vCPUs (Intel Xeon).", "Together these used 8.3 vCPU-hours."]}}